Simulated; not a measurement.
{"property": "XPS core-level shifts at a defect", "host": "fluorite CaF₂", "formula": "CaF2", "space_group": "Fm-3m", "defect": "La on a site of Ca next to a vacancy of Ca", "symbol": "La_Ca–v_Ca(-1)", "charge": -1, "series": ["Core-level shifts of the host's atoms around a guest on a site of Ca next to a vacancy of Ca in fluorite CaF₂"], "method": "Every value is calculated by DFT, and not measured, in the plane-wave PAW program VASP 6.6.1. The cell has 120 sites, on a lattice from r²SCAN in our DFT code, with one mean-value k-point, a cutoff of 410 eV and the PAW files Ca_sv, F and La. The start is the lowest state of this charge in an earlier search of many sites, shapes and spins, in r²SCAN and HSE06. Its relaxation is in the meta-GGA r²SCAN, as a closed shell. That state's bonds, charges and core levels are used to choose at most three atoms, within 5.5 Å of the defect. On that structure, r²SCAN, the screened hybrid HSE06 and the GGA PBEsol give each one's binding energy as the difference of two total energies (ΔSCF), without and with a whole core hole. Its electron leaves the cell, the valence electrons relax, and the atoms and the other core electrons are held. The hole has no spin, and there is no spin–orbit coupling. Such an energy holds a constant of the PAW file, so only its shift is given, from a reference in the same supercell. Our own code aligns each cell with the perfect one by its far atoms' core levels, and takes out the potential of a charged defect's images, as Kumagai and Oba's point charges (Phys. Rev. B 89, 195205) in the crystal's calculated static permittivity. Bader charges are from critic2, with the smooth valence density summed in the whole density's basins, so they can differ from all-electron ones. The warm-ups start from neutral atoms' density, which in a charged cell draws a harmless warning from VASP's mixer (BRMIX).", "definitions": "A positive shift is to a higher binding energy. It's that between two peaks of one sample, with one Fermi level, in the limit of few defects. A defect that moves the Fermi level also moves all the peaks together, which isn't counted. A charged defect's own potential is counted, with no screening by free carriers or by a nearby defect of the other sign. The initial-state part is from the Kohn–Sham core level in the ground state, and the screening part is the rest, which is negative where the electrons screen the hole better than at the reference. The final state is the one that an SCF with a closed shell reached, and there are no satellites, widths or intensities. Few atoms lie beside a dilute defect, so a shift doesn't show that its peak could be seen. A small v is a vacancy.", "lab_check": "This method missed its lab check, whose mark was a mean miss of 25%. On 36 shifts of a host's atom with one or two known bonds changed, r²SCAN's mean miss was 0.63 eV, or 56% of the measured shifts' mean size (59% in HSE06 and 52% in PBEsol). Of the 34 that were measured at 0.3 eV or more, it gave 33 the right sign and 1 almost no shift, but it gave the smaller shift of Si–H in silicon the wrong sign. All are lines of O, C, Si, Ge or As, so no metal's line was checked, and none was measured at a lone defect in a bulk crystal. They are of the same bond at a surface, at an interface or in a film, where its strain, screening and charge differ. Our shift was too large in 13 of the 14 where our defect was charged (mostly O–H), and too small in 15 of the 22 where it was neutral. On 6 shifts between two forms of a guest, mostly in heavily doped or implanted samples, r²SCAN's mean miss was 2.55 eV (89%), with every sign right. Most of that miss is from two shifts in SiO₂ between forms of opposite charge, which it made about 2.5 times too large.", "known_error": "In our tests in r²SCAN, a cell about twice as large moved 35 shifts at 16 charged defects by a mean 0.02 eV (1.5% of their mean size) and at most 0.08, and 12 shifts at 6 neutral ones by a mean 0.04 eV (6%) and at most 0.15, at a deep defect in silicon. A cutoff of 600 eV with harder PAW files for the light elements moved 20 shifts by a mean 0.01 eV (0.7%). Like atoms' core levels in the perfect cells differ by up to 0.04 eV, and mostly by under 0.01, so a shift of under 0.1 eV means little. Searching 61 defects again, with three times the random moves, found a lower state at 7 of their 183 stable charges (4%).", "notes": ["La's own line isn't given, as charge that falls into its 4f shell splits that line."], "lines": [{"line": "F 1s", "atom": "F2", "which": "the F whose bonds the defect changes most, or one of several such, which is on or near a site of its own, 2.3 Å from the nearest part of the defect", "neighbours_in_r²SCAN": "1 La at 2.30 Å and 2 Ca at 2.30 Å", "Bader_charge_in_r²SCAN_e": -0.81, "against": "the line of F in the perfect crystal", "shift_eV": {"r²SCAN": -0.47, "HSE06": -0.45, "PBEsol": -0.44}, "agreement_between_methods": "The three methods agree on the sign. They span 0.03 eV, or 7% of their mean size.", "parts_in_r²SCAN_eV": {"initial_state": -0.31, "screening": -0.16}, "alignment_and_images_included_in_r²SCAN_eV": -0.42, "reference_sites_in_r²SCAN": [{"neighbours": "4 Ca at 2.35 Å", "Bader_charge_e": -0.85}]}, {"line": "F 1s", "atom": "F11", "which": "of the F at and around the defect, the one with the largest initial-state shift, which is on or near a site of its own, 2.6 Å from the nearest part of the defect", "neighbours_in_r²SCAN": "3 Ca at 2.24 to 2.25 Å", "Bader_charge_in_r²SCAN_e": -0.83, "against": "the line of F in the perfect crystal", "shift_eV": {"r²SCAN": -1.21, "HSE06": -1.22, "PBEsol": -1.14}, "agreement_between_methods": "The three methods agree on the sign. They span 0.08 eV, or 7% of their mean size.", "parts_in_r²SCAN_eV": {"initial_state": -1.25, "screening": 0.04}, "alignment_and_images_included_in_r²SCAN_eV": -0.38, "reference_sites_in_r²SCAN": [{"neighbours": "4 Ca at 2.35 Å", "Bader_charge_e": -0.85}]}, {"line": "Ca 2p", "atom": "Ca18", "which": "of the Ca at and around the defect, the one with the largest initial-state shift, which is on or near a site of its own, 3.8 Å from the nearest part of the defect", "neighbours_in_r²SCAN": "8 F at 2.25 to 2.41 Å", "Bader_charge_in_r²SCAN_e": 1.69, "against": "the line of Ca in the perfect crystal", "shift_eV": {"r²SCAN": -0.68, "HSE06": -0.69, "PBEsol": -0.65}, "agreement_between_methods": "The three methods agree on the sign. They span 0.04 eV, or 6% of their mean size.", "parts_in_r²SCAN_eV": {"initial_state": -0.67, "screening": -0.01}, "alignment_and_images_included_in_r²SCAN_eV": -0.36, "reference_sites_in_r²SCAN": [{"neighbours": "8 F at 2.35 Å", "Bader_charge_e": 1.69}]}], "structure_in_r²SCAN": {"shape": "One La lies on an 8-fold site of Ca, with 8 F at 2.30 to 2.44 Å. An 8-fold site of Ca is empty, 3.76 Å from the La.", "largest_force_eV_per_Å": 0.02, "nearest_and_most_shifted_atoms": {"columns": "atom, x, y and z (Å from the defect's middle), Bader charge (e), and initial-state shift (eV; Ca 2p and F 1s) from its own site in the perfect crystal, or for one of the defect's own atoms from its reference", "rows": ["La1 -1.328 0.001 1.329 +2.35 –", "F2 -0.117 -1.532 0.120 -0.81 -0.31", "F3 -0.121 1.544 0.120 -0.81 -0.31", "F4 -2.812 -1.358 0.008 -0.83 +0.16", "F5 -0.010 1.366 2.814 -0.83 +0.16", "F6 -2.807 1.371 0.010 -0.83 +0.15", "F7 -0.009 -1.368 2.812 -0.83 +0.16", "F8 -2.751 1.368 2.759 -0.84 +0.21", "F9 -2.752 -1.374 2.752 -0.84 +0.22", "F10 -0.174 -1.496 -2.805 -0.83 -1.20", "F11 2.825 1.485 -2.827 -0.83 -1.25", "F12 2.828 -1.498 -2.815 -0.83 -1.24", "F13 2.809 1.498 0.177 -0.83 -1.20", "F14 -0.181 1.504 -2.805 -0.83 -1.20", "F15 2.822 -1.507 0.176 -0.83 -1.19", "Ca16 1.334 -2.672 -4.001 +1.69 -0.65", "Ca17 4.009 2.665 -1.329 +1.69 -0.66", "Ca18 4.023 -2.678 -1.324 +1.69 -0.67"]}, "primitive_cell_Å": ["2.7193 -2.7193 0.0000", "-2.7193 0.0000 -2.7193", "2.7193 2.7193 0.0000"], "supercell_matrix": [[-4, -3, -1], [-2, 2, 1], [-2, -3, -4]], "nearest_image_Å": 12.8}, "run_times": ["r²SCAN relaxation in VASP, with core levels and a triplet's single point (119 atoms): 706 s on 16 vCPUs (AMD EPYC).", "r²SCAN relaxation of the perfect cell in VASP, with core levels (120 atoms): 213 s on 16 vCPUs (AMD EPYC).", "r²SCAN single point in VASP, and its Bader charges in critic2, 2 runs (119 to 120 atoms): 225 to 344 s each on 16 vCPUs (AMD EPYC, Intel Xeon).", "r²SCAN single points without a core hole and with each, in VASP, from a semilocal warm-up, 3 runs (119 to 120 atoms): 444 to 983 s each on 16 vCPUs (AMD EPYC, Intel Xeon).", "HSE06 single point without a core hole, in VASP, from a semilocal warm-up, 2 runs (119 to 120 atoms): 937 to 981 s each on 16 vCPUs (AMD EPYC, Intel Xeon).", "HSE06 single point with a core hole, in VASP, from a semilocal warm-up, 5 runs (119 to 120 atoms): 547 to 1,043 s each on 16 vCPUs (AMD EPYC, Intel Xeon).", "PBEsol single points without a core hole and with each, in VASP, from a semilocal warm-up, 3 runs (119 to 120 atoms): 162 to 588 s each on 16 vCPUs (AMD EPYC, Intel Xeon).", "PBEsol single point without a core hole, in VASP, from a semilocal warm-up (120 atoms): 163 s on 16 vCPUs (AMD EPYC)."]}